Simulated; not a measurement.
{"formula": "Na3LiZnRuO6", "space_group": "C2", "property": "effective masses", "method": {"name": "r²SCAN without spin–orbit coupling or phonons, as the bare bands' conductivity masses, averaged over each edge's carriers at 300 K", "program": "The DFT code and BoltzTraP2 26.3.1"}, "notes": ["A carrier's mass is the harmonic mean over directions.", "The distance to the next band is the least at one k-point, among the states within 0.1 eV of the edge.", "The moments are held in their order, which a real crystal may have lost at 300 K. Another order, even of nearly the same energy, can halve or double a heavy mass.", "The remaining notes are on the crystal's structure and ground state.", "r²SCAN can choose the wrong magnetic order, or give one to a crystal that really has none."], "caution": "Some of these results are doubtful; see the notes after them.", "structure": {"cell": {"a": 5.275, "b": 9.106, "c": 5.548, "beta": 108.88}, "sites": [["Na", "2a", 0, 0, 0], ["Na", "2a", 0, 0.319, 0], ["Na", "2a", 0, 0.6682, 0], ["Li", "2b", 0, 0.1642, 0.5], ["Zn", "2b", 0, 0.8247, 0.5], ["Ru", "2b", 0, 0.4931, 0.5], ["O", "4c", 0.2164, 0.6525, 0.7064], ["O", "4c", 0.2262, 0.3438, 0.7102], ["O", "4c", 0.238, 0.4908, 0.3009]], "relaxed_in": "r²SCAN", "starting_structure": "a calculated one from the Open Quantum Materials Database"}, "values": {"electron_mass_mₑ": 3.9, "electron_masses_by_direction_mₑ": {"along a": 1.7, "along b": 11, "normal to the ab plane": 12}, "electron_density_of_states_mass_mₑ": 9.6, "effective_density_of_conduction_states_at_300_K_per_cm3": 7.5e+20, "distance_to_the_next_conduction_band_of_its_spin_eV": 0.84, "hole_mass_mₑ": 3.4, "hole_masses_by_direction_mₑ": {"at 2° from a": 2.0, "along b": 3.0, "at 2° from the normal to the ab plane": 21}, "hole_density_of_states_mass_mₑ": 6.8, "effective_density_of_valence_states_at_300_K_per_cm3": 4.4e+20, "distance_to_the_next_valence_band_of_its_spin_eV": 0.01}, "ground_state": {"method": "r²SCAN", "program": "dft", "energy_above_hull_meV_per_atom": 21, "magnetic_order": "antiferromagnetic"}, "notes_on_the_results": {"notes": ["The gap of these bands, 0.11 eV, is well under HSE06's, 0.51, but HSE06 can overstate the gaps of such compounds, so either may be the nearer.", "The real crystal may be a metal, without these band edges.", "The magnetic cell is twice as large as the crystal's primitive cell. That folds the bands, so the next band can be the same one, brought from another wavevector.", "The remaining notes are on the crystal's structure and ground state.", "Without a U, the gap in r²SCAN of a compound with moments on an open d shell can be several times too narrow.", "The ground state leaves out spin–orbit coupling, which is strong on Ru, and can change or remove the moments, and with them the order and any gap."], "on_the_method": {"known_error": "We have no test on magnets or on bands as narrow as its electrons' and holes', whose masses depend strongly on the functional, and whose real carriers often hop as small polarons."}}, "run_times": {"this_property": ["r²SCAN single point with band energies, 6 runs (24 atoms, 384 k-points, spin-polarised): from 45 s (bands at 2 k-points) to 3.8 min (bands at 320 k-points) on 16 vCPUs (Intel Xeon), summing to 14 min.", "BoltzTraP2, band interpolation and Boltzmann transport (24 atoms, 8 bands, 566 irreducible k-points): 8 s on 4 vCPUs (AMD EPYC).", "Together these used 3.8 vCPU-hours."]}}